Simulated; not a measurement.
{"formula": "C8H5ClN2O6", "space_group": "P-1", "property": "spin–orbit splittings at the band edges", "method": {"name": "r²SCAN with spin–orbit coupling", "program": "dft", "known_error": "In our tests on 11 semiconductors with no atom heavier than tellurium, r²SCAN's split-off energies were typically 5% under the measured ones (in Carrier and Wei, arXiv:cond-mat/0403409), while its gaps are usually too narrow, and its spin splittings have had only one test against measurement (Sakano et al., arXiv:1205.3005)."}, "notes": ["The bands, and so the gap, were made self-consistent with spin–orbit coupling, with no atom moved.", "The crystal has an inversion, which with time reversal keeps every level twofold, so no band's spins are split.", "Coordinates of k are in the reciprocal axes of the conventional cell.", "The remaining notes are on the crystal's structure and ground state.", "In a crystal of molecules, the gap in r²SCAN+rVV10 was typically 35 to 45% narrower than by G₀W₀ in our tests."], "values": {"r²SCAN_gap_without_the_coupling_eV": 2.9, "r²SCAN_gap_with_the_coupling_eV": 2.9, "valence_top_at": "near k = (−0.42, 0.33, 0.33)", "conduction_bottom_at": "zone-boundary point k = (0.5, 0, 0)", "valence_spin_splitting_meV": 0, "valence_spin_splitting_coefficient_α_eV_Å": 0, "conduction_spin_splitting_meV": 0, "conduction_spin_splitting_coefficient_α_eV_Å": 0}, "structure": {"cell": {"a": 4.744, "b": 9.321, "c": 11.228, "alpha": 73.33, "beta": 87.3, "gamma": 87.13}, "sites": [["C", "2i", -0.0023, 0.3063, 0.3784], ["C", "2i", 0.0592, 0.456, 0.3186], ["C", "2i", 0.0795, 0.476, 0.7911], ["C", "2i", 0.1911, 0.7692, 0.6702], ["C", "2i", 0.2707, 0.5476, 0.8404], ["C", "2i", 0.2748, 0.0002, 0.169], ["C", "2i", 0.3253, 0.6965, 0.7796], ["C", "2i", 0.4643, 0.2283, 0.1671], ["H", "2i", 0.0587, 0.0337, 0.1889], ["H", "2i", 0.2303, 0.8849, 0.6216], ["H", "2i", 0.3192, 0.8832, 0.2168], ["H", "2i", 0.3113, 0.0232, 0.0689], ["H", "2i", 0.3735, 0.4875, 0.9253], ["O", "2i", 0.0116, 0.881, 0.4372], ["O", "2i", 0.1929, 0.2235, 0.8406], ["O", "2i", 0.1897, 0.7038, 0.0755], ["O", "2i", 0.3038, 0.296, 0.0873], ["O", "2i", 0.3554, 0.2563, 0.5197], ["O", "2i", 0.4711, 0.081, 0.218], ["N", "2i", 0.023, 0.3184, 0.8576], ["N", "2i", 0.1237, 0.2216, 0.4959], ["Cl", "2i", 0.2749, 0.5613, 0.3746]], "relaxed_in": "r²SCAN+rVV10", "starting_structure": "a measured one from the Crystallography Open Database"}, "ground_state": {"method": "r²SCAN+rVV10", "program": "dft", "energy_above_hull_meV_per_atom": 556, "magnetic_order": "none"}, "notes_on_the_results": {"notes": ["Without the coupling, neither edge is a threefold level that lies clear of the other bands, so no split-off energy is given."]}, "run_times": {"this_property": ["r²SCAN single point, 2 runs (44 atoms): 7 s (24 k-points) and 12 s (84 k-points) on 16 vCPUs (AMD EPYC).", "r²SCAN single point with band energies, 3 runs (44 atoms, 24 k-points): from 8 s (bands at 15 k-points) to 22 s (bands at 108 k-points) on 16 vCPUs, summing to 46 s.", "r²SCAN+SOC single point with band energies (44 atoms, 24 k-points, with a search for the band edges over many further k-points): 22 s on 16 vCPUs (Intel Xeon).", "Together these used 23 vCPU-minutes."]}}